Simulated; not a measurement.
{"formula": "MgZnIn2F6", "space_group": "Fm-3m", "property": "infrared spectrum", "method": {"name": "r²SCAN, from the harmonic vibrations at Γ and the Born charges", "program": "dft", "known_error": "In our tests of r²SCAN on 200 measured infrared and Raman lines of 41 crystals, half of the frequencies were within 1.6% and nine in ten within 7%, soft ones worst, but no intensity was compared with a measurement."}, "notes": ["By symmetry, the optical modes are A1g + Eg + 2T2g, seen in Raman spectra alone; 4T1u, seen in infrared spectra alone; and T1g + T2u, seen in neither.", "Only a few kinds of bond are examined in naming a mode's motion, so it may also stretch others.", "The lines are at their harmonic, transverse frequencies. Stability away from Γ wasn't calculated. Intensities are areas, averaged over directions and for a mole of the formula as it's written. A relative one has the largest as 100, and is null where symmetry forbids the line. Only the main shares of the kinetic energy are given.", "The remaining notes are on the crystal's structure and ground state.", "The gap of a halide in r²SCAN is typically 25 to 35% too narrow, by our tests."], "caution": "Some of these results are doubtful; see the notes after them.", "structure": {"cell": {"a": 8.188}, "sites": [["Mg", "4a", 0, 0, 0], ["Zn", "4b", 0.5, 0.5, 0.5], ["In", "8c", 0.25, 0.25, 0.25], ["F", "24e", 0.2475, 0, 0]], "relaxed_in": "r²SCAN", "starting_structure": "a calculated one from the Alexandria database"}, "values": {"infrared_active_lines": 4, "strongest_line_cm-1": 34, "its_intensity_km_per_mol": 1353, "total_intensity_km_per_mol": 3357, "highest_polar_longitudinal_frequency_cm-1": 449, "lines": [{"frequency_cm-1": 34, "symmetry": "T1u", "relative_intensity": 100, "raman_active": false, "kinetic_energy": "F 52%, In 42%"}, {"frequency_cm-1": 58, "symmetry": "T2g", "relative_intensity": null, "raman_active": true, "kinetic_energy": "In 95%"}, {"frequency_cm-1": 105, "symmetry": "T1g", "relative_intensity": null, "raman_active": false, "kinetic_energy": "F 100%"}, {"frequency_cm-1": 163, "symmetry": "T2g", "relative_intensity": null, "raman_active": true, "kinetic_energy": "F 95%"}, {"frequency_cm-1": 165, "symmetry": "T1u", "relative_intensity": 79, "raman_active": false, "kinetic_energy": "Zn 62%, F 30%"}, {"frequency_cm-1": 171, "symmetry": "T2u", "relative_intensity": null, "raman_active": false, "kinetic_energy": "F 100%"}, {"frequency_cm-1": 260, "symmetry": "Eg", "relative_intensity": null, "raman_active": true, "kinetic_energy": "F 100%", "motion": "stretches Zn–F and Mg–F"}, {"frequency_cm-1": 298, "symmetry": "T1u", "relative_intensity": 10, "raman_active": false, "kinetic_energy": "Mg 54%, F 28%, Zn 17%"}, {"frequency_cm-1": 388, "symmetry": "T1u", "relative_intensity": 59, "raman_active": false, "kinetic_energy": "F 64%, Mg 35%", "motion": "stretches Mg–F"}, {"frequency_cm-1": 463, "symmetry": "A1g", "relative_intensity": null, "raman_active": true, "kinetic_energy": "F 100%", "motion": "stretches Zn–F and Mg–F"}]}, "ground_state": {"method": "r²SCAN", "program": "dft", "energy_above_hull_meV_per_atom": 83, "magnetic_order": "none"}, "notes_on_the_results": {"notes": ["The Born charges, as means over directions and each element's atoms, are 2.33 for Mg, 2.44 for Zn, 2.20 for In and −1.53 for F. A flat surface's strongest phonon polariton, at which the permittivity is −1, lies at 431 cm⁻¹, and most of its motion is that of lines of higher frequency than the one at 34 cm⁻¹.", "The polar mode at 34 cm⁻¹ is so soft that a small error in the forces would move it far."]}, "run_times": {"this_property": ["r²SCAN DFPT Γ-point phonons, permittivity and Born charges with their ground state (10 atoms, 4×4×4 k-mesh, further k-points of its own for the field's response): 1.8 min on 4 vCPUs (Intel Xeon)."]}}